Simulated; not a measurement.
{"formula": "RbErMgCl6", "space_group": "P-31c", "property": "band gap", "method": {"name": "HSE06, without phonons or spin–orbit coupling", "program": "our DFT code"}, "notes": ["Real 4f levels can lie within the gap, and absorb light below it.", "The remaining notes are on the crystal's structure and ground state.", "Er is calculated as trivalent, with its 4f electrons held in the core, so their moment and levels are left out. Its PAW file is pslibrary's, regenerated with an added f projector that was set by agreement with VASP."], "structure": {"cell": {"a": 6.65, "c": 14.163}, "sites": [["Rb", "2b", 0, 0, 0], ["Er", "2c", "1/3", "2/3", 0.25], ["Mg", "2d", "2/3", "1/3", 0.25], ["Cl", "12i", 0.0114, 0.3785, 0.6467]], "relaxed_in": "r²SCAN+rVV10", "starting_structure": "a calculated one from the Alexandria database"}, "values": {"band_gap_eV": 6.94, "gap_type": "indirect, but nearly direct", "valence_top_at": "M", "conduction_bottom_at": "Γ", "least_direct_gap_eV": 6.95, "least_direct_gap_at": "Γ"}, "ground_state": {"method": "r²SCAN+rVV10", "program": "our DFT code", "energy_above_hull_meV_per_atom": 21, "band_gap_eV": 6.06, "magnetic_order_without_4f_moments": "none"}, "notes_on_the_results": {"on_the_method": {"known_error": "In our tests on 19 halides to which it gave over 6 eV, HSE06 was 2 eV narrower than the measured gap on average."}}, "run_times": {"this_property": ["Our DFT code, HSE06 single point with band energies (18 atoms, 12 k-points, bands at 4 k-points): 2.2 min on 16 vCPUs (Intel Xeon)."]}}